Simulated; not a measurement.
{"formula": "LaAs2", "space_group": "P2_1/c", "property": "spin–orbit splittings at the band edges", "method": {"name": "r²SCAN with spin–orbit coupling", "program": "dft", "known_error": "In our tests on 11 semiconductors with no atom heavier than tellurium, r²SCAN's split-off energies were typically 5% under the measured ones (in Carrier and Wei, arXiv:cond-mat/0403409), while its gaps are usually too narrow, and its spin splittings have had only one test against measurement (Sakano et al., arXiv:1205.3005)."}, "notes": ["The bands, and so the gap, were made self-consistent with spin–orbit coupling, with no atom moved.", "The crystal has an inversion, which with time reversal keeps every level twofold, so no band's spins are split.", "Coordinates of k are in the reciprocal axes of the conventional cell."], "caution": "The crystal's structure or ground state is in some doubt; see the notes after the results.", "structure": {"cell": {"a": 4.238, "b": 6.937, "c": 10.686, "beta": 106.6}, "sites": [["La", "4e", 0.0877, 0.1847, 0.3609], ["As", "4e", 0.2838, 0.6228, 0.4506], ["As", "4e", 0.4646, 0.15, 0.6703]], "relaxed_in": "r²SCAN+rVV10", "starting_structure": "a calculated one from the Materials Project"}, "values": {"r²SCAN_gap_without_the_coupling_eV": 0.31, "r²SCAN_gap_with_the_coupling_eV": 0.28, "valence_top_at": "zone-boundary point k = (0.5, 0, 0)", "conduction_bottom_at": "zone-boundary point k = (0, 0.5, 0.5)", "valence_spin_splitting_meV": 0, "valence_spin_splitting_coefficient_α_eV_Å": 0, "conduction_spin_splitting_meV": 0, "conduction_spin_splitting_coefficient_α_eV_Å": 0}, "ground_state": {"method": "r²SCAN+rVV10", "program": "dft", "energy_above_hull_meV_per_atom": 0, "magnetic_order": "none"}, "notes_on_the_results": {"notes": ["Without the coupling, neither edge is a threefold level that lies clear of the other bands, so no split-off energy is given.", "The remaining notes are on the crystal's structure and ground state.", "In r²SCAN+rVV10, a gap as narrow as this crystal's is often half the real one, or less."]}, "run_times": {"this_property": ["r²SCAN single point, 2 runs (12 atoms): 8 s (36 k-points) and 22 s (126 k-points) on 4 vCPUs (AMD EPYC).", "r²SCAN single point with band energies, 2 runs (12 atoms, 72 k-points): 10 s (bands at 47 k-points) and 20 s (bands at 157 k-points) on 16 vCPUs (AMD EPYC).", "r²SCAN single point with band energies (12 atoms, 72 k-points, bands at 10 k-points): 15 s on 4 vCPUs (AMD EPYC).", "r²SCAN+SOC single point with band energies (12 atoms, 48 k-points, with a search for the band edges): 8.7 min on 16 vCPUs (AMD EPYC).", "Together these used 2.5 vCPU-hours."]}}